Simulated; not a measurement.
{"material": "amorphous Si₉₅H₅ at 2.266 g/cm³", "family": "covalent amorphous films", "design": {"base": "Si", "second": "H", "second_percent": 5, "third": null, "third_percent": 0, "fourth": null, "fourth_percent": 0, "packing": 98}, "nominal_atomic_percent": {"H": 5.0, "Si": 95.0}, "method": "One cell of this glass, which learned potentials quenched from the melt and DFT then relaxed. One cell's values scatter about the glass's. Springs hindered gas molecules from forming while it was hot, and where there is Si they also hinder any O from bonding to C or H. The density is an input. So fast a quench leaves far more dangling bonds than a real film has, and the composition may really crystallise or unmix. VASP then calculated the cells in r²SCAN+rVV10 at one k-point, without spin. A cell counts as relaxed if no force is over 0.15 eV/Å. A learned potential proposes how the ions follow a strain or a field, and directions in which it slides are pinned. That can leave one cell's modulus a fifth too high. The moduli are Voigt's averages, an upper bound. Neighbours are counted within 0.4 Å of the sum of their covalent radii but not across four-membered rings, and their means are over the atoms other than hydrogen. The mean bond length averages each kind of bond's median, and leaves out bonds to hydrogen. The formation energy is from the elements' crystals and molecules, whose runs had their own cutoff and k-meshes, with no correction. The electrons' responses are plain r²SCAN's. The spectrum is of independent electrons on a finer mesh, with the empty bands raised by HSE06's shift. The index is at 633 nm, from ε∞ in a finite field, with that spectrum's dispersion. A defect's absorption can pull a cell's index below √ε∞.", "check_against_measurements": {"summary": "Against measurements on deposited films, at their measured densities, this method's mean error, and its root-mean-square error in a change, were: Young's modulus 15% high and 31% (9 cases, and 4 with no value); index 31% high and 76% (10 cases, and 7 with no value); dielectric constant κ 4% low and 23% (13 cases, and 1 with no value). Over amorphous materials of all sorts, they were 1% high and 2% for 50 bond lengths, and 1% high and 13% for 53 coordination numbers. The index did no better than predicting no change. No formation energy or thermal conductivity was compared.", "properties": {"Young's modulus": {"bar": "missed, with an error in a change of 31%, against a bar of 22% and 143% for predicting no change", "least_change_taken_as_resolved": "37%"}, "dielectric constant κ": {"bar": "missed, with an error in a change of 23%, against a bar of 15% and 40% for predicting no change", "least_change_taken_as_resolved": "27%"}, "mean bond length": {"bar": "missed, with an error in a change of 2.7% among films, against a bar of 2% and 22% for predicting no change", "least_change_taken_as_resolved": "4%"}, "mean coordination number": {"bar": "missed, with an error in a change of 13% (15% among films), against a bar of 10% and 69% for predicting no change", "least_change_taken_as_resolved": "17%"}}, "failed": {"refractive index": "an error in a change of 76%, against a bar of 3.5% and 18% for predicting no change"}}, "atoms_in_the_cell": {"H": 6, "Si": 99}, "density_g_per_cm3": 2.266, "youngs_modulus_gpa": 115.278, "mean_coordination": 3.97, "mean_bond_length_angstrom": 2.353, "formation_energy_ev_per_atom": 0.268, "pressure_gpa": 0.645, "bulk_modulus_gpa": 80.359, "shear_modulus_gpa": 45.712, "hse06_gap_between_levels_at_gamma_ev": 0.191, "failures": ["It gave no response to a field. Its gap in r²SCAN is under 0.25 eV, which is too narrow for a finite field."], "structure_from_the_learned_potential": {"cubic_cell_side_angstrom": 12.687, "positions_angstrom": {"H": [[10.677, 0.538, 2.678], [1.815, 7.709, 1.111], [1.891, 2.71, 12.131], [3.884, 1.574, 12.146], [7.065, 5.841, 12.363], [9.061, 4.909, 0.589]], "Si": [[12.218, 0.932, 11.215], [4.307, 6.797, 4.478], [0.479, 4.671, 10.257], [12.538, 7.349, 5.56], [0.936, 8.127, 12.676], [12.384, 2.733, 1.874], [11.675, 10.014, 9.572], [5.737, 1.527, 5.482], [11.482, 11.103, 1.084], [9.585, 9.856, 0.277], [8.485, 8.347, 9.595], [5.073, 8.914, 3.77], [1.574, 8.277, 6.818], [5.851, 10.877, 9.636], [11.825, 10.55, 3.314], [1.374, 3.577, 6.937], [5.272, 3.761, 6.07], [0.986, 8.863, 8.998], [3.109, 0.766, 1.713], [10.955, 8.613, 4.345], [3.967, 11.502, 8.574], [11.253, 1.386, 5.294], [2.261, 1.402, 7.265], [6.433, 1.68, 10.44], [6.974, 4.192, 7.589], [11.342, 5.379, 11.444], [0.55, 5.863, 3.893], [9.293, 1.954, 0.796], [7.137, 4.665, 2.658], [6.184, 5.423, 4.687], [4.319, 0.844, 10.903], [0.918, 12.11, 7.267], [8.589, 2.58, 6.983], [6.861, 1.104, 3.481], [9.646, 9.519, 6.112], [7.807, 10.989, 5.692], [2.132, 0.279, 3.751], [5.938, 4.919, 12.05], [9.586, 10.124, 10.626], [7.424, 0.465, 6.786], [8.131, 6.743, 2.058], [0.427, 1.9, 3.93], [3.583, 6.984, 6.696], [1.485, 10.67, 3.64], [3.404, 4.361, 1.564], [1.821, 11.052, 9.123], [5.677, 7.866, 7.338], [7.93, 0.76, 11.986], [6.29, 3.953, 9.896], [9.987, 6.583, 3.478], [1.12, 2.498, 10.711], [11.768, 6.74, 0.533], [3.349, 9.683, 2.352], [5.812, 9.737, 5.846], [11.113, 6.223, 7.02], [9.389, 6.588, 10.785], [1.393, 3.852, 4.699], [4.376, 8.907, 11.247], [11.059, 10.755, 7.456], [5.587, 3.533, 1.253], [9.543, 7.476, 0.307], [9.67, 3.934, 12.322], [10.753, 1.129, 9.452], [9.658, 3.082, 4.962], [3.646, 0.567, 5.543], [7.151, 12.684, 9.0], [0.806, 10.469, 0.091], [8.151, 11.795, 3.551], [8.686, 4.415, 10.275], [9.082, 12.38, 10.222], [7.68, 10.513, 1.569], [2.612, 5.67, 10.667], [4.488, 8.099, 0.775], [6.12, 8.566, 9.56], [8.456, 2.733, 2.954], [1.906, 2.677, 1.076], [2.981, 1.979, 9.416], [2.772, 5.358, 3.521], [10.437, 12.383, 3.898], [4.647, 11.311, 11.703], [2.939, 11.336, 0.731], [2.25, 7.944, 10.696], [12.15, 4.416, 8.148], [7.492, 6.266, 6.578], [5.434, 1.171, 1.654], [11.429, 0.3, 7.362], [9.642, 5.363, 5.432], [11.698, 5.249, 2.322], [11.352, 0.861, 0.731], [4.005, 11.107, 6.341], [9.225, 7.663, 7.469], [6.397, 12.09, 0.396], [6.53, 8.483, 2.011], [1.85, 10.393, 5.896], [3.42, 4.693, 7.233], [0.353, 11.504, 10.777], [10.103, 3.228, 8.723], [3.928, 4.184, 9.409], [3.903, 5.935, 12.64]]}}, "structure_relaxed_by_dft": {"cubic_cell_side_angstrom": 12.687, "positions_angstrom": {"H": [[10.624, 0.58, 2.671], [1.832, 7.787, 1.191], [2.027, 2.765, 12.08], [3.302, 0.57, 11.594], [7.027, 5.928, 12.323], [8.983, 4.909, 0.566]], "Si": [[12.218, 0.968, 11.187], [4.339, 6.832, 4.452], [0.452, 4.732, 10.303], [12.543, 7.403, 5.563], [0.979, 8.167, 0.02], [12.385, 2.733, 1.832], [11.668, 10.041, 9.506], [5.764, 1.552, 5.466], [11.534, 11.121, 1.122], [9.635, 9.878, 0.294], [8.486, 8.353, 9.625], [5.079, 8.99, 3.835], [1.574, 8.359, 6.817], [5.821, 10.754, 9.707], [11.857, 10.569, 3.37], [1.313, 3.715, 6.916], [5.211, 3.765, 6.025], [1.008, 8.87, 9.038], [3.151, 0.694, 1.626], [10.917, 8.62, 4.343], [3.967, 11.624, 8.788], [11.265, 1.391, 5.319], [2.243, 1.583, 7.211], [6.298, 1.62, 10.496], [6.89, 4.169, 7.585], [11.307, 5.439, 11.457], [0.57, 5.936, 3.853], [9.275, 1.974, 0.769], [7.143, 4.664, 2.671], [6.186, 5.408, 4.711], [4.16, 0.694, 10.373], [0.973, 12.279, 7.305], [8.537, 2.581, 6.982], [6.891, 1.117, 3.471], [9.586, 9.484, 6.136], [7.798, 10.994, 5.75], [2.152, 0.314, 3.704], [5.936, 4.93, 12.071], [9.608, 10.123, 10.636], [7.407, 0.459, 6.835], [8.153, 6.737, 2.091], [0.435, 1.942, 3.918], [3.574, 7.061, 6.654], [1.53, 10.685, 3.699], [3.397, 4.258, 1.61], [1.796, 11.07, 9.116], [5.687, 7.85, 7.332], [7.897, 0.746, 11.98], [6.252, 3.9, 9.916], [10.05, 6.537, 3.449], [1.116, 2.562, 10.698], [11.798, 6.803, 0.523], [3.352, 9.678, 2.363], [5.761, 9.825, 5.94], [11.122, 6.27, 7.021], [9.344, 6.57, 10.804], [1.342, 3.92, 4.693], [4.552, 8.663, 11.408], [11.342, 10.57, 7.221], [5.605, 3.516, 1.26], [9.549, 7.498, 0.329], [9.63, 3.957, 12.29], [10.731, 1.119, 9.413], [9.674, 3.086, 4.98], [3.644, 0.661, 5.518], [7.087, 12.633, 9.049], [0.82, 10.496, 0.063], [8.183, 11.797, 3.614], [8.625, 4.409, 10.237], [9.072, 12.375, 10.211], [7.768, 10.489, 1.659], [2.576, 5.736, 10.711], [4.522, 7.922, 0.951], [6.134, 8.439, 9.589], [8.485, 2.748, 2.947], [1.912, 2.598, 1.023], [2.969, 2.305, 9.308], [2.795, 5.357, 3.536], [10.459, 12.413, 3.899], [4.867, 10.957, 11.844], [3.017, 11.267, 0.634], [2.326, 8.015, 10.748], [12.117, 4.464, 8.168], [7.483, 6.253, 6.631], [5.473, 1.145, 1.612], [11.427, 0.195, 7.351], [9.682, 5.373, 5.421], [11.764, 5.266, 2.264], [11.327, 0.863, 0.7], [4.004, 11.273, 6.476], [9.197, 7.647, 7.509], [6.479, 12.018, 0.468], [6.573, 8.479, 2.126], [1.866, 10.499, 5.982], [3.374, 4.795, 7.179], [0.318, 11.525, 10.75], [10.077, 3.229, 8.699], [3.941, 4.417, 9.367], [3.861, 5.838, 0.025]]}}, "run_times": ["melt and quenches on learned NEPs in LAMMPS, and an anneal on PET-MAD-S 1.6, 6 runs (101 to 106 atoms): 3,440 to 3,745 s each on 4 vCPUs (AMD EPYC).", "r²SCAN+rVV10 relaxation in VASP, 6 runs (101 to 106 atoms): 165 to 576 s each on 16 vCPUs (AMD EPYC, Intel Xeon).", "r²SCAN response to a field in VASP (106 atoms): 1,841 s on 16 vCPUs (AMD EPYC).", "r²SCAN+rVV10 force constants in VASP (106 atoms): 480 s on 16 vCPUs (AMD EPYC).", "r²SCAN+rVV10 elastic constants in VASP, 6 runs (101 to 106 atoms): 391 to 703 s each on 16 vCPUs (AMD EPYC, Intel Xeon).", "HSE06 levels in VASP, 4 runs (101 to 106 atoms): 95 to 107 s each on 16 vCPUs (AMD EPYC, Intel Xeon).", "r²SCAN optical spectrum in VASP, 4 runs (101 to 106 atoms): 164 to 452 s each on 16 vCPUs (AMD EPYC, Intel Xeon).", "r²SCAN response to a field in VASP, with no result, 3 runs: 39 to 64 s each on 16 vCPUs (AMD EPYC, Intel Xeon)."]}